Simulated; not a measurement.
{"material": "amorphous Si₀.₇Mg₀.₃O₁.₇ on 4H-SiC", "family": "amorphous insulators on GaN and silicon carbide", "design": {"channel": "4H-SiC", "host": "Si", "guest": "Mg", "share": 0.3, "nitrogen": 0}, "what": "one periodic stack of amorphous Si₀.₇Mg₀.₃O₁.₇ and 4H-SiC(0001), with two interfaces", "formula": "Mg12C120H24O80Si148", "method": "Quenched from the melt with the learned potential PET-MAD, and partly relaxed in r²SCAN with the channel's inner planes held. The barriers use this stack's line-up, HSE06 edges for the channel, and dielectric-dependent PBE0 edges for the vibrating glass. The channel is two mirrored halves, whose backs are capped with hydrogen and face each other across a gap.", "check_against_measurements": {"summary": "Barriers for holes were compared with 18 photoemission values from three groups, mostly of simple oxides on GaN. A change of insulator within one group's values was 0.63 eV off, against 1.03 eV for predicting no change, but among the metal oxides alone it was hardly better than predicting no change. Barriers for electrons failed the same check (1.6 eV off, no better than no change), and oxynitrides, the interface's own dipole and the other properties are unchecked.", "properties": {"barrier for holes": {"bar": "missed, with an error in a change of 0.63 eV, where 0.5 was allowed and predicting no change gives 1.03", "least_change_taken_as_resolved": "0.65 eV"}}, "failed": {"barrier for electrons": "an error in a change of 1.63 eV, against a bar of 0.50 and 1.60 for predicting no change"}}, "known_limit": "Against 12 measured cases on GaN and SiC, ten of this method's conduction edges were within about 0.8 eV, as often high as low. MgO's was about 3 eV too low, and that of an oxide of Al and Ti 1.5 eV too high. So a change in the barrier for electrons between insulators was no better than predicting none.", "caveats": ["By our own rule, a cell is partly crystallised if its cations' strongest Bragg peak is over half a perfect crystal's. Glassy ones have 0.15 to 0.4 of it, and some lie between.", "The hybrid's gaps of these glasses can miss those of real films by about 2 eV either way. Silica's is 9.9 eV against a measured 8.9 (Afanas'ev and Stesmans, 2000), and MgO's barriers on GaN are 2.3 eV for holes and 0.1 for electrons, against a measured 1.2 and 2.8 (Supardan and colleagues, 2019)."], "against_photoemission": "This very pair wasn't compared. In the check's SiO₂ on 4H-SiC, the insulator's conduction edge over the channel's valence edge is 0.13 eV above one group's measured value, and the barrier for holes is 0.88 eV above one group's measured value. This design may miss by another amount.", "quench_ps": 13.8, "partly_crystallised": false, "strongest_bragg_peak_of_the_cations": 0.197, "barriers_ev": {"electrons": 2.512, "holes": 2.795}, "r2scan_gap_at_one_k_point_ev": 2.556, "largest_force_left_ev_angstrom": 0.062, "structure_from_learned_potential": {"lattice_angstrom": [[9.228, 5.328, 0.0], [-9.228, 5.328, 0.0], [0.0, 0.0, 45.697]], "sites_fractional": [["Si", 0.9909, 0.4942, 0.6018], ["Si", 0.171, 0.8389, 0.6011], ["Si", 0.9946, 0.9957, 0.598], ["Si", 0.1662, 0.3258, 0.6004], ["Si", 0.3392, 0.6722, 0.6014], ["Si", 0.34, 0.1702, 0.597], ["Si", 0.501, 0.5014, 0.5984], ["Si", 0.6669, 0.8337, 0.5981], ["Si", 0.5036, 0.0015, 0.5989], ["Si", 0.6649, 0.3382, 0.5985], ["Si", 0.8322, 0.6673, 0.6011], ["Si", 0.8361, 0.1702, 0.6003], ["C", 0.1653, 0.6655, 0.5895], ["C", 0.3369, 0.0011, 0.5857], ["C", 0.1663, 0.1624, 0.5855], ["C", 0.331, 0.4998, 0.5879], ["C", 0.5006, 0.8343, 0.5847], ["C", 0.5013, 0.3372, 0.5833], ["C", 0.6669, 0.6679, 0.5856], ["C", 0.832, 0.0022, 0.5855], ["C", 0.6691, 0.1706, 0.5866], ["C", 0.833, 0.5018, 0.5859], ["C", 0.0012, 0.8328, 0.5865], ["C", 0.003, 0.3344, 0.5868], ["Si", 0.166, 0.6661, 0.5459], ["Si", 0.3338, 0.9998, 0.5444], ["Si", 0.1664, 0.1659, 0.5442], ["Si", 0.3325, 0.5001, 0.5452], ["Si", 0.4998, 0.8332, 0.5441], ["Si", 0.5006, 0.3343, 0.5433], ["Si", 0.6668, 0.6666, 0.5445], ["Si", 0.8328, 0.0006, 0.5442], ["Si", 0.6672, 0.1674, 0.5447], ["Si", 0.8334, 0.5005, 0.5448], ["Si", 0.0004, 0.833, 0.5449], ["Si", 0.0007, 0.3338, 0.545], ["C", 0.1667, 0.5, 0.5309], ["C", 0.3333, 0.8333, 0.5309], ["C", 0.1667, 1.0, 0.5309], ["C", 0.3333, 0.3333, 0.5309], ["C", 0.5, 0.6667, 0.5309], ["C", 0.5, 0.1667, 0.5309], ["C", 0.6667, 0.5, 0.5309], ["C", 0.8333, 0.8333, 0.5309], ["C", 0.6667, 1.0, 0.5309], ["C", 0.8333, 0.3333, 0.5309], ["C", 0.0, 0.6667, 0.5309], ["C", 0.0, 0.1667, 0.5309], ["Si", 0.1667, 0.5, 0.4895], ["Si", 0.3333, 0.8333, 0.4895], ["Si", 0.1667, 1.0, 0.4895], ["Si", 0.3333, 0.3333, 0.4895], ["Si", 0.5, 0.6667, 0.4895], ["Si", 0.5, 0.1667, 0.4895], ["Si", 0.6667, 0.5, 0.4895], ["Si", 0.8333, 0.8333, 0.4895], ["Si", 0.6667, 1.0, 0.4895], ["Si", 0.8333, 0.3333, 0.4895], ["Si", 0.0, 0.6667, 0.4895], ["Si", 0.0, 0.1667, 0.4895], ["C", 0.1667, 0.6667, 0.4757], ["C", 0.3333, 0.0, 0.4757], ["C", 0.1667, 0.1667, 0.4757], ["C", 0.3333, 0.5, 0.4757], ["C", 0.5, 0.8333, 0.4757], ["C", 0.5, 0.3333, 0.4757], ["C", 0.6667, 0.6667, 0.4757], ["C", 0.8333, 0.0, 0.4757], ["C", 0.6667, 0.1667, 0.4757], ["C", 0.8333, 0.5, 0.4757], ["C", 0.0, 0.8333, 0.4757], ["C", 0.0, 0.3333, 0.4757], ["Si", 0.1667, 0.6667, 0.4344], ["Si", 0.3333, 0.0, 0.4344], ["Si", 0.1667, 0.1667, 0.4344], ["Si", 0.3333, 0.5, 0.4344], ["Si", 0.5, 0.8333, 0.4344], ["Si", 0.5, 0.3333, 0.4344], ["Si", 0.6667, 0.6667, 0.4344], ["Si", 0.8333, 0.0, 0.4344], ["Si", 0.6667, 0.1667, 0.4344], ["Si", 0.8333, 0.5, 0.4344], ["Si", 0.0, 0.8333, 0.4344], ["Si", 0.0, 0.3333, 0.4344], ["C", 1.0, 0.5, 0.4207], ["C", 0.1667, 0.8333, 0.4207], ["C", 0.0, 0.0, 0.4207], ["C", 0.1667, 0.3333, 0.4207], ["C", 0.3333, 0.6667, 0.4207], ["C", 0.3333, 0.1667, 0.4207], ["C", 0.5, 0.5, 0.4207], ["C", 0.6667, 0.8333, 0.4207], ["C", 0.5, 1.0, 0.4207], ["C", 0.6667, 0.3333, 0.4207], ["C", 0.8333, 0.6667, 0.4207], ["C", 0.8333, 0.1667, 0.4207], ["Si", 1.0, 0.5, 0.3793], ["Si", 0.1667, 0.8333, 0.3793], ["Si", 0.0, 0.0, 0.3793], ["Si", 0.1667, 0.3333, 0.3793], ["Si", 0.3333, 0.6667, 0.3793], ["Si", 0.3333, 0.1667, 0.3793], ["Si", 0.5, 0.5, 0.3793], ["Si", 0.6667, 0.8333, 0.3793], ["Si", 0.5, 1.0, 0.3793], ["Si", 0.6667, 0.3333, 0.3793], ["Si", 0.8333, 0.6667, 0.3793], ["Si", 0.8333, 0.1667, 0.3793], ["C", 0.1667, 0.6667, 0.3655], ["C", 0.3333, 0.0, 0.3655], ["C", 0.1667, 0.1667, 0.3655], ["C", 0.3333, 0.5, 0.3655], ["C", 0.5, 0.8333, 0.3655], ["C", 0.5, 0.3333, 0.3655], ["C", 0.6667, 0.6667, 0.3655], ["C", 0.8333, 0.0, 0.3655], ["C", 0.6667, 0.1667, 0.3655], ["C", 0.8333, 0.5, 0.3655], ["C", 0.0, 0.8333, 0.3655], ["C", 0.0, 0.3333, 0.3655], ["H", 0.1667, 0.6667, 0.3421], ["H", 0.3333, 0.0, 0.3421], ["H", 0.1667, 0.1667, 0.3421], ["H", 0.3333, 0.5, 0.3421], ["H", 0.5, 0.8333, 0.3421], ["H", 0.5, 0.3333, 0.3421], ["H", 0.6667, 0.6667, 0.3421], ["H", 0.8333, 0.0, 0.3421], ["H", 0.6667, 0.1667, 0.3421], ["H", 0.8333, 0.5, 0.3421], ["H", 0.0, 0.8333, 0.3421], ["H", 0.0, 0.3333, 0.3421], ["Si", 0.997, 0.5012, 0.0006], ["Si", 0.1603, 0.8342, 0.0006], ["Si", 0.9958, 0.0001, 0.0007], ["Si", 0.1662, 0.3331, 0.9999], ["Si", 0.3338, 0.67, 0.9993], ["Si", 0.3296, 0.162, 0.9986], ["Si", 0.4951, 0.495, 0.9981], ["Si", 0.658, 0.823, 0.9984], ["Si", 0.5078, 0.006, 0.999], ["Si", 0.6701, 0.3387, 0.9995], ["Si", 0.8303, 0.6659, 0.0021], ["Si", 0.8336, 0.1668, 0.0004], ["C", 0.1657, 0.6683, 0.0127], ["C", 0.3345, 0.9989, 0.0125], ["C", 0.1661, 0.1663, 0.0136], ["C", 0.3309, 0.5005, 0.0129], ["C", 0.4999, 0.8356, 0.0132], ["C", 0.4973, 0.329, 0.0122], ["C", 0.6612, 0.6619, 0.0137], ["C", 0.8264, 0.9951, 0.0131], ["C", 0.6699, 0.1716, 0.0134], ["C", 0.8328, 0.5008, 0.0156], ["C", 0.9962, 0.835, 0.0147], ["C", 0.0006, 0.3343, 0.0135], ["Si", 0.1667, 0.667, 0.0548], ["Si", 0.334, 0.0001, 0.0546], ["Si", 0.1671, 0.1669, 0.0551], ["Si", 0.3328, 0.5, 0.0547], ["Si", 0.5003, 0.834, 0.0547], ["Si", 0.4994, 0.3325, 0.0544], ["Si", 0.6653, 0.6658, 0.0549], ["Si", 0.8314, 0.9984, 0.0548], ["Si", 0.6673, 0.1678, 0.055], ["Si", 0.8329, 0.4997, 0.0558], ["Si", 0.9992, 0.8339, 0.0556], ["Si", 0.0003, 0.3337, 0.0551], ["C", 0.1667, 0.5, 0.0688], ["C", 0.3333, 0.8333, 0.0688], ["C", 0.1667, 1.0, 0.0688], ["C", 0.3333, 0.3333, 0.0688], ["C", 0.5, 0.6667, 0.0688], ["C", 0.5, 0.1667, 0.0688], ["C", 0.6667, 0.5, 0.0688], ["C", 0.8333, 0.8333, 0.0688], ["C", 0.6667, 1.0, 0.0688], ["C", 0.8333, 0.3333, 0.0688], ["C", 0.0, 0.6667, 0.0688], ["C", 0.0, 0.1667, 0.0688], ["Si", 0.1667, 0.5, 0.1102], ["Si", 0.3333, 0.8333, 0.1102], ["Si", 0.1667, 1.0, 0.1102], ["Si", 0.3333, 0.3333, 0.1102], ["Si", 0.5, 0.6667, 0.1102], ["Si", 0.5, 0.1667, 0.1102], ["Si", 0.6667, 0.5, 0.1102], ["Si", 0.8333, 0.8333, 0.1102], ["Si", 0.6667, 1.0, 0.1102], ["Si", 0.8333, 0.3333, 0.1102], ["Si", 0.0, 0.6667, 0.1102], ["Si", 0.0, 0.1667, 0.1102], ["C", 0.1667, 0.6667, 0.124], ["C", 0.3333, 0.0, 0.124], ["C", 0.1667, 0.1667, 0.124], ["C", 0.3333, 0.5, 0.124], ["C", 0.5, 0.8333, 0.124], ["C", 0.5, 0.3333, 0.124], ["C", 0.6667, 0.6667, 0.124], ["C", 0.8333, 0.0, 0.124], ["C", 0.6667, 0.1667, 0.124], ["C", 0.8333, 0.5, 0.124], ["C", 0.0, 0.8333, 0.124], ["C", 0.0, 0.3333, 0.124], ["Si", 0.1667, 0.6667, 0.1653], ["Si", 0.3333, 0.0, 0.1653], ["Si", 0.1667, 0.1667, 0.1653], ["Si", 0.3333, 0.5, 0.1653], ["Si", 0.5, 0.8333, 0.1653], ["Si", 0.5, 0.3333, 0.1653], ["Si", 0.6667, 0.6667, 0.1653], ["Si", 0.8333, 0.0, 0.1653], ["Si", 0.6667, 0.1667, 0.1653], ["Si", 0.8333, 0.5, 0.1653], ["Si", 0.0, 0.8333, 0.1653], ["Si", 0.0, 0.3333, 0.1653], ["C", 1.0, 0.5, 0.179], ["C", 0.1667, 0.8333, 0.179], ["C", 0.0, 0.0, 0.179], ["C", 0.1667, 0.3333, 0.179], ["C", 0.3333, 0.6667, 0.179], ["C", 0.3333, 0.1667, 0.179], ["C", 0.5, 0.5, 0.179], ["C", 0.6667, 0.8333, 0.179], ["C", 0.5, 1.0, 0.179], ["C", 0.6667, 0.3333, 0.179], ["C", 0.8333, 0.6667, 0.179], ["C", 0.8333, 0.1667, 0.179], ["Si", 1.0, 0.5, 0.2204], ["Si", 0.1667, 0.8333, 0.2204], ["Si", 0.0, 0.0, 0.2204], ["Si", 0.1667, 0.3333, 0.2204], ["Si", 0.3333, 0.6667, 0.2204], ["Si", 0.3333, 0.1667, 0.2204], ["Si", 0.5, 0.5, 0.2204], ["Si", 0.6667, 0.8333, 0.2204], ["Si", 0.5, 1.0, 0.2204], ["Si", 0.6667, 0.3333, 0.2204], ["Si", 0.8333, 0.6667, 0.2204], ["Si", 0.8333, 0.1667, 0.2204], ["C", 0.1667, 0.6667, 0.2342], ["C", 0.3333, 0.0, 0.2342], ["C", 0.1667, 0.1667, 0.2342], ["C", 0.3333, 0.5, 0.2342], ["C", 0.5, 0.8333, 0.2342], ["C", 0.5, 0.3333, 0.2342], ["C", 0.6667, 0.6667, 0.2342], ["C", 0.8333, 0.0, 0.2342], ["C", 0.6667, 0.1667, 0.2342], ["C", 0.8333, 0.5, 0.2342], ["C", 0.0, 0.8333, 0.2342], ["C", 0.0, 0.3333, 0.2342], ["H", 0.1667, 0.6667, 0.2576], ["H", 0.3333, 0.0, 0.2576], ["H", 0.1667, 0.1667, 0.2576], ["H", 0.3333, 0.5, 0.2576], ["H", 0.5, 0.8333, 0.2576], ["H", 0.5, 0.3333, 0.2576], ["H", 0.6667, 0.6667, 0.2576], ["H", 0.8333, 0.0, 0.2576], ["H", 0.6667, 0.1667, 0.2576], ["H", 0.8333, 0.5, 0.2576], ["H", 0.0, 0.8333, 0.2576], ["H", 0.0, 0.3333, 0.2576], ["Si", 0.4191, 0.5478, 0.8188], ["Si", 0.1547, 0.3941, 0.7612], ["O", 0.8031, 0.8335, 0.8343], ["O", 0.8576, 0.4908, 0.8652], ["O", 0.497, 0.482, 0.6342], ["O", 0.103, 0.433, 0.8928], ["O", 0.4771, 0.4819, 0.9635], ["O", 0.1773, 0.062, 0.6678], ["O", 0.1491, 0.3094, 0.9627], ["O", 0.501, 0.3049, 0.779], ["O", 0.697, 0.3675, 0.9637], ["Si", 0.4853, 0.7205, 0.941], ["O", 0.0303, 0.7668, 0.8804], ["Si", 0.7188, 0.9579, 0.7715], ["O", 0.0173, 0.1576, 0.6835], ["O", 0.6298, 0.79, 0.9629], ["Si", 0.0871, 0.2751, 0.8904], ["O", 0.8496, 0.1859, 0.6362], ["O", 0.5146, 0.9884, 0.6349], ["O", 0.3341, 0.9349, 0.9301], ["O", 0.7459, 0.6596, 0.8817], ["O", 0.987, 0.1621, 0.9163], ["Mg", 0.914, 0.8336, 0.7404], ["O", 0.3696, 0.1944, 0.6322], ["O", 0.8572, 0.1699, 0.9647], ["Si", 0.2249, 0.678, 0.8152], ["O", 0.525, 0.6574, 0.8456], ["Mg", 0.7537, 0.6928, 0.7939], ["Si", 0.6435, 0.8417, 0.7099], ["O", 0.4197, 0.596, 0.9159], ["Si", 0.0344, 0.6883, 0.7615], ["Si", 0.3738, 0.3268, 0.7094], ["Si", 0.8603, 0.2866, 0.7891], ["O", 0.8276, 0.6735, 0.6356], ["O", 0.2723, 0.412, 0.6983], ["Si", 0.5075, 0.9639, 0.814], ["O", 0.4768, 0.4382, 0.7344], ["O", 0.7502, 0.306, 0.7666], ["Mg", 0.8764, 0.8006, 0.6673], ["Si", 0.8408, 0.5182, 0.9522], ["O", 0.1153, 0.8599, 0.7489], ["O", 0.5471, 0.0363, 0.9638], ["O", 0.0364, 0.3851, 0.7841], ["O", 0.3167, 0.9643, 0.8739], ["O", 0.1746, 0.6047, 0.847], ["O", 0.4764, 0.3364, 0.682], ["Mg", 0.2877, 0.0127, 0.7302], ["O", 0.8286, 0.1219, 0.7822], ["O", 0.3797, 0.7053, 0.637], ["O", 0.6447, 0.3448, 0.6342], ["O", 0.563, 0.0242, 0.8471], ["Si", 0.4883, 0.0856, 0.8704], ["O", 0.1588, 0.2844, 0.6361], ["Mg", 0.9512, 0.0227, 0.8461], ["O", 0.1949, 0.8618, 0.6363], ["Si", 0.0825, 0.3093, 0.7005], ["Si", 0.1978, 0.9203, 0.6697], ["O", 0.2614, 0.1748, 0.7213], ["O", 0.1451, 0.9926, 0.9145], ["O", 0.5295, 0.097, 0.7939], ["Si", 0.2254, 0.9819, 0.9435], ["O", 0.7983, 0.8653, 0.7696], ["O", 0.508, 0.6783, 0.7134], ["O", 0.8596, 0.552, 0.9185], ["Si", 0.8703, 0.3161, 0.6593], ["O", 0.133, 0.0382, 0.8579], ["O", 0.0524, 0.2873, 0.7346], ["O", 0.1353, 0.8483, 0.9657], ["O", 0.7908, 0.8365, 0.7033], ["O", 0.8314, 0.3208, 0.8216], ["O", 0.3326, 0.3927, 0.8329], ["O", 0.873, 0.6656, 0.7667], ["O", 0.9796, 0.5076, 0.965], ["O", 0.504, 0.1297, 0.7367], ["O", 0.5684, 0.1106, 0.9025], ["O", 0.6598, 0.8394, 0.6343], ["Si", 0.9941, 0.163, 0.9509], ["O", 0.0479, 0.7906, 0.6841], ["Mg", 0.0695, 0.6183, 0.6968], ["O", 0.9731, 0.995, 0.6344], ["O", 0.9967, 0.0221, 0.9647], ["Mg", 0.5584, 0.0952, 0.6965], ["Mg", 0.3398, 0.3989, 0.9326], ["O", 0.0013, 0.2129, 0.8596], ["Si", 0.5043, 0.9947, 0.9295], ["O", 0.528, 0.8627, 0.9204], ["Mg", 0.9869, 0.4153, 0.8547], ["Si", 0.3334, 0.5949, 0.7132], ["Si", 0.6929, 0.6799, 0.8495], ["Mg", 0.6959, 0.3831, 0.8387], ["O", 0.6572, 0.9477, 0.7372], ["O", 0.2514, 0.2991, 0.8946], ["O", 0.2609, 0.3356, 0.7731], ["Si", 0.1543, 0.9361, 0.8812], ["O", 0.8325, 0.654, 0.9666], ["O", 0.9476, 0.4613, 0.637], ["O", 0.5824, 0.9048, 0.6826], ["O", 0.6927, 0.559, 0.8279], ["O", 0.2681, 0.5478, 0.7457], ["Si", 0.8758, 0.618, 0.8861], ["Mg", 0.2962, 0.5842, 0.8808], ["Si", 0.5, 0.3412, 0.6472], ["O", 0.3403, 0.9725, 0.6893], ["O", 0.5898, 0.8926, 0.7961], ["Si", 0.5258, 0.8526, 0.6488], ["O", 0.5031, 0.2347, 0.8577], ["O", 0.3481, 0.6809, 0.9635], ["Si", 0.0883, 0.1316, 0.6545], ["O", 0.3385, 0.8507, 0.8167], ["O", 0.0134, 0.393, 0.6831], ["O", 0.3081, 0.1371, 0.962], ["O", 0.0281, 0.582, 0.7365], ["O", 0.5161, 0.5545, 0.7886], ["Mg", 0.316, 0.2439, 0.858], ["O", 0.2664, 0.6634, 0.6931], ["Si", 0.4359, 0.4056, 0.769], ["O", 0.3206, 0.6062, 0.8034], ["O", 0.1031, 0.6678, 0.7924], ["O", 0.7331, 0.2528, 0.6796], ["Si", 0.5735, 0.2103, 0.7672]]}, "structure_after_r2scan": {"lattice_angstrom": [[9.228, 5.328, 0.0], [-9.228, 5.328, 0.0], [0.0, 0.0, 45.697]], "sites_fractional": [["Si", 0.9914, 0.4935, 0.6018], ["Si", 0.1708, 0.838, 0.6012], ["Si", 0.9951, 0.9953, 0.5981], ["Si", 0.1664, 0.3251, 0.6006], ["Si", 0.3391, 0.6713, 0.6016], ["Si", 0.3398, 0.1693, 0.5973], ["Si", 0.5013, 0.5006, 0.5987], ["Si", 0.6671, 0.8327, 0.5983], ["Si", 0.5038, 0.0004, 0.5992], ["Si", 0.6652, 0.3369, 0.5986], ["Si", 0.8329, 0.6664, 0.6012], ["Si", 0.8364, 0.1695, 0.6004], ["C", 0.1654, 0.6649, 0.5897], ["C", 0.337, 0.0003, 0.5859], ["C", 0.1666, 0.1619, 0.5856], ["C", 0.3314, 0.4991, 0.588], ["C", 0.5008, 0.8335, 0.5848], ["C", 0.5013, 0.3363, 0.5835], ["C", 0.6671, 0.667, 0.5858], ["C", 0.8323, 0.0013, 0.5857], ["C", 0.6691, 0.1695, 0.5868], ["C", 0.8333, 0.5009, 0.586], ["C", 0.0016, 0.8324, 0.5865], ["C", 0.0035, 0.3337, 0.5869], ["Si", 0.166, 0.6659, 0.546], ["Si", 0.3339, 0.9997, 0.5445], ["Si", 0.1665, 0.1656, 0.5443], ["Si", 0.3324, 0.4999, 0.5453], ["Si", 0.4998, 0.8331, 0.5442], ["Si", 0.5007, 0.3342, 0.5435], ["Si", 0.6667, 0.6664, 0.5446], ["Si", 0.8328, 0.0004, 0.5444], ["Si", 0.6672, 0.1672, 0.5449], ["Si", 0.8333, 0.5004, 0.5449], ["Si", 0.0004, 0.8329, 0.545], ["Si", 0.0008, 0.3337, 0.5451], ["C", 0.1667, 0.5, 0.5309], ["C", 0.3333, 0.8333, 0.5309], ["C", 0.1667, 1.0, 0.5309], ["C", 0.3333, 0.3333, 0.5309], ["C", 0.5, 0.6667, 0.5309], ["C", 0.5, 0.1667, 0.5309], ["C", 0.6667, 0.5, 0.5309], ["C", 0.8333, 0.8333, 0.5309], ["C", 0.6667, 1.0, 0.5309], ["C", 0.8333, 0.3333, 0.5309], ["C", 0.0, 0.6667, 0.5309], ["C", 0.0, 0.1667, 0.5309], ["Si", 0.1667, 0.5, 0.4895], ["Si", 0.3333, 0.8333, 0.4895], ["Si", 0.1667, 1.0, 0.4895], ["Si", 0.3333, 0.3333, 0.4895], ["Si", 0.5, 0.6667, 0.4895], ["Si", 0.5, 0.1667, 0.4895], ["Si", 0.6667, 0.5, 0.4895], ["Si", 0.8333, 0.8333, 0.4895], ["Si", 0.6667, 1.0, 0.4895], ["Si", 0.8333, 0.3333, 0.4895], ["Si", 0.0, 0.6667, 0.4895], ["Si", 0.0, 0.1667, 0.4895], ["C", 0.1667, 0.6667, 0.4757], ["C", 0.3333, 0.0, 0.4757], ["C", 0.1667, 0.1667, 0.4757], ["C", 0.3333, 0.5, 0.4757], ["C", 0.5, 0.8333, 0.4757], ["C", 0.5, 0.3333, 0.4757], ["C", 0.6667, 0.6667, 0.4757], ["C", 0.8333, 0.0, 0.4757], ["C", 0.6667, 0.1667, 0.4757], ["C", 0.8333, 0.5, 0.4757], ["C", 0.0, 0.8333, 0.4757], ["C", 0.0, 0.3333, 0.4757], ["Si", 0.1667, 0.6667, 0.4344], ["Si", 0.3333, 0.0, 0.4344], ["Si", 0.1667, 0.1667, 0.4344], ["Si", 0.3333, 0.5, 0.4344], ["Si", 0.5, 0.8333, 0.4344], ["Si", 0.5, 0.3333, 0.4344], ["Si", 0.6667, 0.6667, 0.4344], ["Si", 0.8333, 0.0, 0.4344], ["Si", 0.6667, 0.1667, 0.4344], ["Si", 0.8333, 0.5, 0.4344], ["Si", 0.0, 0.8333, 0.4344], ["Si", 0.0, 0.3333, 0.4344], ["C", 1.0, 0.5, 0.4207], ["C", 0.1667, 0.8333, 0.4207], ["C", 0.0, 0.0, 0.4207], ["C", 0.1667, 0.3333, 0.4207], ["C", 0.3333, 0.6667, 0.4207], ["C", 0.3333, 0.1667, 0.4207], ["C", 0.5, 0.5, 0.4207], ["C", 0.6667, 0.8333, 0.4207], ["C", 0.5, 1.0, 0.4207], ["C", 0.6667, 0.3333, 0.4207], ["C", 0.8333, 0.6667, 0.4207], ["C", 0.8333, 0.1667, 0.4207], ["Si", 1.0, 0.5, 0.3793], ["Si", 0.1667, 0.8333, 0.3793], ["Si", 0.0, 0.0, 0.3793], ["Si", 0.1667, 0.3333, 0.3793], ["Si", 0.3333, 0.6667, 0.3793], ["Si", 0.3333, 0.1667, 0.3793], ["Si", 0.5, 0.5, 0.3793], ["Si", 0.6667, 0.8333, 0.3793], ["Si", 0.5, 1.0, 0.3793], ["Si", 0.6667, 0.3333, 0.3793], ["Si", 0.8333, 0.6667, 0.3793], ["Si", 0.8333, 0.1667, 0.3793], ["C", 0.1667, 0.6667, 0.3655], ["C", 0.3333, 0.0, 0.3655], ["C", 0.1667, 0.1667, 0.3655], ["C", 0.3333, 0.5, 0.3655], ["C", 0.5, 0.8333, 0.3655], ["C", 0.5, 0.3333, 0.3655], ["C", 0.6667, 0.6667, 0.3655], ["C", 0.8333, 0.0, 0.3655], ["C", 0.6667, 0.1667, 0.3655], ["C", 0.8333, 0.5, 0.3655], ["C", 0.0, 0.8333, 0.3655], ["C", 0.0, 0.3333, 0.3655], ["H", 0.1667, 0.6667, 0.3421], ["H", 0.3333, 0.0, 0.3421], ["H", 0.1667, 0.1667, 0.3421], ["H", 0.3333, 0.5, 0.3421], ["H", 0.5, 0.8333, 0.3421], ["H", 0.5, 0.3333, 0.3421], ["H", 0.6667, 0.6667, 0.3421], ["H", 0.8333, 0.0, 0.3421], ["H", 0.6667, 0.1667, 0.3421], ["H", 0.8333, 0.5, 0.3421], ["H", 0.0, 0.8333, 0.3421], ["H", 0.0, 0.3333, 0.3421], ["Si", 0.9973, 0.5004, 0.0008], ["Si", 0.1605, 0.8334, 0.0007], ["Si", 0.9959, 0.9994, 0.0008], ["Si", 0.166, 0.3323, 0.0001], ["Si", 0.334, 0.6695, 0.9996], ["Si", 0.3297, 0.161, 0.9988], ["Si", 0.4953, 0.4947, 0.9982], ["Si", 0.6585, 0.8229, 0.9989], ["Si", 0.5076, 0.0048, 0.9993], ["Si", 0.6699, 0.3375, 0.9997], ["Si", 0.8304, 0.665, 0.002], ["Si", 0.8335, 0.166, 0.0004], ["C", 0.1658, 0.6676, 0.0128], ["C", 0.3346, 0.9981, 0.0127], ["C", 0.1664, 0.1658, 0.0136], ["C", 0.3309, 0.5, 0.013], ["C", 0.5, 0.835, 0.0135], ["C", 0.4974, 0.3286, 0.0122], ["C", 0.662, 0.6616, 0.0138], ["C", 0.8266, 0.9946, 0.0132], ["C", 0.6699, 0.1706, 0.0135], ["C", 0.8329, 0.5001, 0.0156], ["C", 0.9961, 0.8342, 0.0146], ["C", 0.0005, 0.3339, 0.0136], ["Si", 0.1667, 0.6669, 0.0548], ["Si", 0.3341, 0.9998, 0.0546], ["Si", 0.1671, 0.1667, 0.055], ["Si", 0.3327, 0.4998, 0.0546], ["Si", 0.5002, 0.8339, 0.0548], ["Si", 0.4994, 0.3323, 0.0543], ["Si", 0.6654, 0.6655, 0.0549], ["Si", 0.8313, 0.9981, 0.0548], ["Si", 0.6675, 0.1677, 0.0549], ["Si", 0.8329, 0.4996, 0.0558], ["Si", 0.999, 0.8337, 0.0555], ["Si", 0.0002, 0.3337, 0.055], ["C", 0.1667, 0.5, 0.0688], ["C", 0.3333, 0.8333, 0.0688], ["C", 0.1667, 1.0, 0.0688], ["C", 0.3333, 0.3333, 0.0688], ["C", 0.5, 0.6667, 0.0688], ["C", 0.5, 0.1667, 0.0688], ["C", 0.6667, 0.5, 0.0688], ["C", 0.8333, 0.8333, 0.0688], ["C", 0.6667, 1.0, 0.0688], ["C", 0.8333, 0.3333, 0.0688], ["C", 0.0, 0.6667, 0.0688], ["C", 0.0, 0.1667, 0.0688], ["Si", 0.1667, 0.5, 0.1102], ["Si", 0.3333, 0.8333, 0.1102], ["Si", 0.1667, 1.0, 0.1102], ["Si", 0.3333, 0.3333, 0.1102], ["Si", 0.5, 0.6667, 0.1102], ["Si", 0.5, 0.1667, 0.1102], ["Si", 0.6667, 0.5, 0.1102], ["Si", 0.8333, 0.8333, 0.1102], ["Si", 0.6667, 1.0, 0.1102], ["Si", 0.8333, 0.3333, 0.1102], ["Si", 0.0, 0.6667, 0.1102], ["Si", 0.0, 0.1667, 0.1102], ["C", 0.1667, 0.6667, 0.124], ["C", 0.3333, 0.0, 0.124], ["C", 0.1667, 0.1667, 0.124], ["C", 0.3333, 0.5, 0.124], ["C", 0.5, 0.8333, 0.124], ["C", 0.5, 0.3333, 0.124], ["C", 0.6667, 0.6667, 0.124], ["C", 0.8333, 0.0, 0.124], ["C", 0.6667, 0.1667, 0.124], ["C", 0.8333, 0.5, 0.124], ["C", 0.0, 0.8333, 0.124], ["C", 0.0, 0.3333, 0.124], ["Si", 0.1667, 0.6667, 0.1653], ["Si", 0.3333, 0.0, 0.1653], ["Si", 0.1667, 0.1667, 0.1653], ["Si", 0.3333, 0.5, 0.1653], ["Si", 0.5, 0.8333, 0.1653], ["Si", 0.5, 0.3333, 0.1653], ["Si", 0.6667, 0.6667, 0.1653], ["Si", 0.8333, 0.0, 0.1653], ["Si", 0.6667, 0.1667, 0.1653], ["Si", 0.8333, 0.5, 0.1653], ["Si", 0.0, 0.8333, 0.1653], ["Si", 0.0, 0.3333, 0.1653], ["C", 1.0, 0.5, 0.179], ["C", 0.1667, 0.8333, 0.179], ["C", 0.0, 0.0, 0.179], ["C", 0.1667, 0.3333, 0.179], ["C", 0.3333, 0.6667, 0.179], ["C", 0.3333, 0.1667, 0.179], ["C", 0.5, 0.5, 0.179], ["C", 0.6667, 0.8333, 0.179], ["C", 0.5, 1.0, 0.179], ["C", 0.6667, 0.3333, 0.179], ["C", 0.8333, 0.6667, 0.179], ["C", 0.8333, 0.1667, 0.179], ["Si", 1.0, 0.5, 0.2204], ["Si", 0.1667, 0.8333, 0.2204], ["Si", 0.0, 0.0, 0.2204], ["Si", 0.1667, 0.3333, 0.2204], ["Si", 0.3333, 0.6667, 0.2204], ["Si", 0.3333, 0.1667, 0.2204], ["Si", 0.5, 0.5, 0.2204], ["Si", 0.6667, 0.8333, 0.2204], ["Si", 0.5, 1.0, 0.2204], ["Si", 0.6667, 0.3333, 0.2204], ["Si", 0.8333, 0.6667, 0.2204], ["Si", 0.8333, 0.1667, 0.2204], ["C", 0.1667, 0.6667, 0.2342], ["C", 0.3333, 0.0, 0.2342], ["C", 0.1667, 0.1667, 0.2342], ["C", 0.3333, 0.5, 0.2342], ["C", 0.5, 0.8333, 0.2342], ["C", 0.5, 0.3333, 0.2342], ["C", 0.6667, 0.6667, 0.2342], ["C", 0.8333, 0.0, 0.2342], ["C", 0.6667, 0.1667, 0.2342], ["C", 0.8333, 0.5, 0.2342], ["C", 0.0, 0.8333, 0.2342], ["C", 0.0, 0.3333, 0.2342], ["H", 0.1667, 0.6667, 0.2576], ["H", 0.3333, 0.0, 0.2576], ["H", 0.1667, 0.1667, 0.2576], ["H", 0.3333, 0.5, 0.2576], ["H", 0.5, 0.8333, 0.2576], ["H", 0.5, 0.3333, 0.2576], ["H", 0.6667, 0.6667, 0.2576], ["H", 0.8333, 0.0, 0.2576], ["H", 0.6667, 0.1667, 0.2576], ["H", 0.8333, 0.5, 0.2576], ["H", 0.0, 0.8333, 0.2576], ["H", 0.0, 0.3333, 0.2576], ["Si", 0.4246, 0.543, 0.8191], ["Si", 0.1593, 0.3899, 0.7613], ["O", 0.8106, 0.8293, 0.8337], ["O", 0.8622, 0.4864, 0.8651], ["O", 0.4977, 0.4809, 0.6346], ["O", 0.1034, 0.4286, 0.8931], ["O", 0.4769, 0.4826, 0.9637], ["O", 0.1777, 0.0605, 0.6687], ["O", 0.1484, 0.308, 0.9628], ["O", 0.5054, 0.3005, 0.7788], ["O", 0.6974, 0.365, 0.9639], ["Si", 0.486, 0.7192, 0.9416], ["O", 0.0365, 0.7612, 0.8815], ["Si", 0.7239, 0.9539, 0.7716], ["O", 0.0184, 0.1555, 0.6836], ["O", 0.6298, 0.7887, 0.9635], ["Si", 0.0904, 0.272, 0.8903], ["O", 0.851, 0.1842, 0.6364], ["O", 0.5156, 0.9868, 0.6352], ["O", 0.3369, 0.9336, 0.9302], ["O", 0.7516, 0.6564, 0.8812], ["O", 0.9882, 0.1598, 0.9162], ["Mg", 0.9204, 0.8304, 0.7405], ["O", 0.3684, 0.1932, 0.6326], ["O", 0.8577, 0.1688, 0.9647], ["Si", 0.2307, 0.6755, 0.8155], ["O", 0.5328, 0.6535, 0.8452], ["Mg", 0.761, 0.6896, 0.7937], ["Si", 0.6459, 0.8385, 0.7099], ["O", 0.4168, 0.595, 0.9164], ["Si", 0.0408, 0.6844, 0.7618], ["Si", 0.3774, 0.3234, 0.7096], ["Si", 0.8651, 0.2822, 0.789], ["O", 0.8302, 0.6716, 0.6357], ["O", 0.2757, 0.4087, 0.6986], ["Si", 0.5139, 0.9614, 0.8142], ["O", 0.4811, 0.4345, 0.7345], ["O", 0.756, 0.3033, 0.7665], ["Mg", 0.8793, 0.7986, 0.6674], ["Si", 0.8405, 0.5149, 0.9523], ["O", 0.1225, 0.8559, 0.7495], ["O", 0.5474, 0.0347, 0.9642], ["O", 0.0417, 0.3799, 0.7844], ["O", 0.3208, 0.9594, 0.8743], ["O", 0.1794, 0.6053, 0.8476], ["O", 0.4802, 0.3349, 0.6821], ["Mg", 0.2928, 0.0095, 0.7306], ["O", 0.8345, 0.1183, 0.7818], ["O", 0.3789, 0.7035, 0.6372], ["O", 0.6447, 0.3422, 0.6344], ["O", 0.5667, 0.0183, 0.8476], ["Si", 0.4924, 0.0813, 0.8707], ["O", 0.1598, 0.2837, 0.6363], ["Mg", 0.9568, 0.0198, 0.8456], ["O", 0.1934, 0.861, 0.6365], ["Si", 0.0856, 0.3076, 0.7004], ["Si", 0.1996, 0.9194, 0.6699], ["O", 0.2661, 0.1717, 0.7218], ["O", 0.1483, 0.9906, 0.9145], ["O", 0.5378, 0.097, 0.7947], ["Si", 0.2281, 0.9806, 0.9436], ["O", 0.8041, 0.862, 0.7696], ["O", 0.5121, 0.6746, 0.7138], ["O", 0.8572, 0.5447, 0.9184], ["Si", 0.8733, 0.3151, 0.6593], ["O", 0.1367, 0.0326, 0.8581], ["O", 0.0569, 0.2851, 0.7345], ["O", 0.1373, 0.8477, 0.9658], ["O", 0.7931, 0.834, 0.7032], ["O", 0.8354, 0.3147, 0.8216], ["O", 0.3405, 0.3866, 0.8325], ["O", 0.8792, 0.6617, 0.7665], ["O", 0.98, 0.5064, 0.9651], ["O", 0.5092, 0.1244, 0.737], ["O", 0.572, 0.1089, 0.9029], ["O", 0.6593, 0.8376, 0.6345], ["Si", 0.9941, 0.1616, 0.9508], ["O", 0.0509, 0.7895, 0.6848], ["Mg", 0.0747, 0.6183, 0.6973], ["O", 0.9759, 0.9943, 0.6346], ["O", 0.9963, 0.0212, 0.9647], ["Mg", 0.5614, 0.0942, 0.6963], ["Mg", 0.3393, 0.3978, 0.9329], ["O", 0.0075, 0.2104, 0.8594], ["Si", 0.507, 0.9934, 0.9299], ["O", 0.5309, 0.8616, 0.9209], ["Mg", 0.9914, 0.4112, 0.8543], ["Si", 0.3375, 0.591, 0.7135], ["Si", 0.6994, 0.6759, 0.8489], ["Mg", 0.6999, 0.3775, 0.8385], ["O", 0.66, 0.9425, 0.7375], ["O", 0.2536, 0.2951, 0.8951], ["O", 0.2643, 0.3298, 0.7732], ["Si", 0.158, 0.9317, 0.8815], ["O", 0.8327, 0.6508, 0.9666], ["O", 0.9495, 0.4597, 0.6371], ["O", 0.5822, 0.9008, 0.683], ["O", 0.6996, 0.5547, 0.8275], ["O", 0.2749, 0.5438, 0.7461], ["Si", 0.8797, 0.6132, 0.8861], ["Mg", 0.2911, 0.5899, 0.8828], ["Si", 0.5007, 0.3397, 0.6472], ["O", 0.3428, 0.9705, 0.6892], ["O", 0.5971, 0.8906, 0.7966], ["Si", 0.5252, 0.85, 0.649], ["O", 0.5078, 0.2305, 0.8581], ["O", 0.3488, 0.682, 0.9639], ["Si", 0.0905, 0.1308, 0.6546], ["O", 0.3448, 0.8481, 0.8164], ["O", 0.0165, 0.3912, 0.6831], ["O", 0.3092, 0.1349, 0.9623], ["O", 0.0358, 0.5777, 0.737], ["O", 0.5198, 0.5504, 0.7885], ["Mg", 0.3205, 0.24, 0.8585], ["O", 0.2705, 0.6602, 0.6937], ["Si", 0.4395, 0.4008, 0.7692], ["O", 0.3243, 0.6009, 0.8043], ["O", 0.1077, 0.663, 0.7929], ["O", 0.7371, 0.2522, 0.68], ["Si", 0.5794, 0.207, 0.7673]]}, "definitions": "The barrier for holes is the channel's valence edge less the insulator's, and that for electrons is the insulator's conduction edge less the channel's. By our own rule, the glass's valence edge passes over one filled level for every 20 anions, which in oxides usually puts it 0.2 to 0.7 eV under the highest, and with nitrogen can put it further. Its conduction edge passes over up to as many empty levels that are spread over fewer than ten atoms.", "run_times": ["r²SCAN and HSE06 on the channel's crystal (8 atoms): 8 s on 16 vCPUs (Intel Xeon).", "melt, quench and vibrations of the glass with PET-MAD, 6 runs (119 atoms): 2,478 to 2,575 s each on 4 vCPUs (AMD EPYC).", "r²SCAN relaxation of the glass in the DFT code, 6 runs (119 atoms): 84 to 289 s each on 16 vCPUs (AMD EPYC).", "levels of the glass in the DFT code, once with HSE06 and twice with dielectric-dependent PBE0, 6 runs (119 atoms): 257 to 471 s each on 16 vCPUs (AMD EPYC, Intel Xeon).", "melt and quench of the insulator on the channel with PET-MAD, 10 runs (288 atoms): 910 to 1,775 s each on 16 vCPUs (AMD EPYC, Intel Xeon).", "r²SCAN relaxation of the stack in the DFT code, 10 runs (384 atoms): 166 to 439 s each on 16 vCPUs (AMD EPYC, Intel Xeon)."]}